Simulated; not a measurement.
{"material": "amorphous Ca₀.₈Al₀.₂O₁.₁ on SiGe", "family": "amorphous insulators on silicon, germanium and other cubic channels", "design": {"channel": "SiGe", "host": "Ca", "guest": "Al", "share": 0.2, "nitrogen": 0}, "what": "one periodic stack of amorphous Ca₀.₈Al₀.₂O₁.₁ and SiGe(001), with two interfaces", "formula": "Al12Ca48Ge44O82Si44", "method": "A stack is periodic, with two abrupt interfaces on SiGe(001), and has no native oxide, interlayer, hydrogen or fixed charge. The insulator has just enough extra anions to take the electrons of the faces' cut bonds. The channel is an unstrained, ordered cell of eight atoms, and not a random alloy. The insulator was melted and quenched between the faces by the learned potential PET-MAD, with every mass set to 25 u, under restraints that keep the channel whole, its back bonds free of anions, the anions apart and the film unpolarised. Then r²SCAN relaxed it for up to about eight steps at one k-point, with the channel's inner planes held, and lined up the two sides by the potentials at their atoms. The insulator's edges are medians over 6 cells of the glass alone, which PET-MAD quenched and r²SCAN relaxed. They are from PBE0 with 1/ε∞ of exact exchange, in one snapshot of PET-MAD's zero-point and 300 K vibrations. The channel's edges are HSE06's at r²SCAN's lattice, with the valence edge raised as spin–orbit coupling raises r²SCAN's. The code is our DFT code, but for the channel's lattice and spin–orbit shift and the glass's ε∞, which are VASP's.", "check_against_measurements": {"summary": "This method failed its check, against internal photoemission from one group on 12 channels and photoemission from seven groups on silicon. Between channels, a change in the insulator's conduction edge over the channel's valence edge was 0.68 eV off (root mean square), where 0.5 was allowed and predicting no change gives 0.70. A change of insulator was 0.69 eV off for electrons, against 0.64, and 0.87 for holes, against 0.92. Without silica, both were about twice as far off as predicting no change. Against internal photoemission, the conduction edges of insulators other than silica lay 0.5 eV too low on silicon, on average, and 0.5 eV too high on germanium. Barriers for holes were 0.7 eV too high on average, and Al₂O₃'s and HfO₂'s on silicon 0.9 to 2.3 eV too high. Nine of the alloy channels weren't compared, SiGe among them. The channel's gap, which the barrier for electrons subtracts, is unchecked, as are the density, the permittivity and the bonds.", "properties": {}}, "caveats": ["The potential feels no long-range field, and it sets where the ions near the interface end up, and so the interface's dipole. Melting eight pairs again in r²SCAN moved their mean barriers by up to 0.7 eV, and the standard errors leave that out.", "A stack has a gap if r²SCAN gives it over 0.3 eV at its one k-point. The others are averaged in, and the mean is unsound if they are the majority.", "By our own rule, a cell is partly crystallised if its cations' strongest Bragg peak is over half a perfect crystal's. Glassy ones have 0.15 to 0.4 of it, and some lie between.", "The hybrid's gaps of these glasses can miss those of real films by about 2 eV either way. Silica's is 9.9 eV against a measured 8.9 (Afanas'ev and Stesmans, 2000)."], "this_stack": {"electron_barrier_ev": 2.654, "hole_barrier_ev": 1.94, "r2scan_gap_at_one_k_point_ev": 0.639}, "mean_of_all_stacks": {"electron_barrier_ev": 1.905, "hole_barrier_ev": 2.688, "percent_with_a_gap": 100.0}, "partly_crystallised": false, "strongest_bragg_peak_of_the_cations": 0.249, "mean_atom_of_the_channel_faces": {"bonds_to_insulator_anions": 2.0, "bonds_to_insulator_cations": 0.0, "bonds_along_the_face": 0.0, "share_with_under_four_bonds": 0.062}, "largest_force_left_ev_angstrom": 0.245, "quench_ps": 13.8, "structure_from_learned_potential": {"lattice_angstrom": [[11.106, 0.0, 0.0], [0.0, 11.106, 0.0], [0.0, 0.0, 33.452]], "sites_fractional": [["Si", 0.0193, 0.0129, 0.417], ["Ge", 0.2362, 0.2244, 0.4139], ["Si", 0.0323, 0.5251, 0.416], ["Ge", 0.24, 0.7509, 0.4138], ["Si", 0.5308, 0.0003, 0.411], ["Ge", 0.7347, 0.2336, 0.4089], ["Si", 0.5139, 0.5358, 0.4411], ["Ge", 0.743, 0.7322, 0.4229], ["Si", 0.1254, 0.3755, 0.3744], ["Ge", 0.3856, 0.1156, 0.3723], ["Si", 0.1167, 0.878, 0.3723], ["Ge", 0.3945, 0.616, 0.3802], ["Si", 0.6119, 0.3841, 0.3742], ["Ge", 0.8842, 0.1181, 0.3728], ["Si", 0.6316, 0.8551, 0.3732], ["Ge", 0.8795, 0.6247, 0.3757], ["Si", 0.0037, 0.251, 0.3324], ["Ge", 0.2469, 0.9997, 0.3318], ["Si", 0.9994, 0.7484, 0.3322], ["Ge", 0.2548, 0.5025, 0.3345], ["Si", 0.5037, 0.2521, 0.3321], ["Ge", 0.748, 0.9952, 0.3326], ["Si", 0.5001, 0.7438, 0.3328], ["Ge", 0.7481, 0.4989, 0.3333], ["Si", 0.1223, 0.125, 0.2905], ["Ge", 0.3778, 0.375, 0.2905], ["Si", 0.1223, 0.625, 0.2905], ["Ge", 0.3778, 0.875, 0.2905], ["Si", 0.6223, 0.125, 0.2905], ["Ge", 0.8778, 0.375, 0.2905], ["Si", 0.6223, 0.625, 0.2905], ["Ge", 0.8778, 0.875, 0.2905], ["Si", 0.0027, 0.0, 0.249], ["Ge", 0.2472, 0.25, 0.249], ["Si", 0.0027, 0.5, 0.249], ["Ge", 0.2472, 0.75, 0.249], ["Si", 0.5027, 0.0, 0.249], ["Ge", 0.7472, 0.25, 0.249], ["Si", 0.5027, 0.5, 0.249], ["Ge", 0.7472, 0.75, 0.249], ["Si", 0.1223, 0.375, 0.2075], ["Ge", 0.3778, 0.125, 0.2075], ["Si", 0.1223, 0.875, 0.2075], ["Ge", 0.3778, 0.625, 0.2075], ["Si", 0.6223, 0.375, 0.2075], ["Ge", 0.8778, 0.125, 0.2075], ["Si", 0.6223, 0.875, 0.2075], ["Ge", 0.8778, 0.625, 0.2075], ["Si", 0.0027, 0.25, 0.166], ["Ge", 0.2472, 0.0, 0.166], ["Si", 0.0027, 0.75, 0.166], ["Ge", 0.2472, 0.5, 0.166], ["Si", 0.5027, 0.25, 0.166], ["Ge", 0.7472, 0.0, 0.166], ["Si", 0.5027, 0.75, 0.166], ["Ge", 0.7472, 0.5, 0.166], ["Si", 0.1223, 0.125, 0.1245], ["Ge", 0.3778, 0.375, 0.1245], ["Si", 0.1223, 0.625, 0.1245], ["Ge", 0.3778, 0.875, 0.1245], ["Si", 0.6223, 0.125, 0.1245], ["Ge", 0.8778, 0.375, 0.1245], ["Si", 0.6223, 0.625, 0.1245], ["Ge", 0.8778, 0.875, 0.1245], ["Si", 0.005, 0.9985, 0.0821], ["Ge", 0.2495, 0.2479, 0.0817], ["Si", 0.0051, 0.4996, 0.0834], ["Ge", 0.2506, 0.745, 0.0804], ["Si", 0.5095, 0.997, 0.0829], ["Ge", 0.7456, 0.248, 0.0846], ["Si", 0.5062, 0.4938, 0.0812], ["Ge", 0.7519, 0.7463, 0.0818], ["Si", 0.124, 0.378, 0.0413], ["Ge", 0.3851, 0.1213, 0.0414], ["Si", 0.1128, 0.8653, 0.0387], ["Ge", 0.3942, 0.6223, 0.0377], ["Si", 0.6179, 0.3563, 0.0401], ["Ge", 0.883, 0.134, 0.0446], ["Si", 0.6347, 0.8761, 0.0402], ["Ge", 0.8826, 0.6193, 0.0402], ["Si", 0.9803, 0.2748, 0.0024], ["Ge", 0.2674, 0.9752, 0.0029], ["Si", 0.0181, 0.7177, 0.9944], ["Ge", 0.2412, 0.5121, 0.9988], ["Si", 0.5273, 0.2089, 0.9945], ["Ge", 0.761, 0.016, 0.9997], ["Si", 0.5004, 0.772, 0.9978], ["Ge", 0.7608, 0.4732, 0.0037], ["Ca", 0.5808, 0.8082, 0.7622], ["O", 0.593, 0.0068, 0.7756], ["O", 0.3449, 0.6575, 0.9067], ["O", 0.7551, 0.1816, 0.5539], ["Ca", 0.8568, 0.0999, 0.4986], ["Ca", 0.2189, 0.6434, 0.4974], ["O", 0.9257, 0.6566, 0.673], ["O", 0.1824, 0.0719, 0.8024], ["Al", 0.439, 0.7455, 0.5881], ["O", 0.0321, 0.0355, 0.8969], ["Al", 0.2943, 0.687, 0.7477], ["O", 0.8575, 0.2201, 0.9062], ["Ca", 0.3558, 0.1809, 0.6685], ["O", 0.9065, 0.6808, 0.8582], ["O", 0.7558, 0.4044, 0.6064], ["O", 0.7106, 0.5008, 0.8813], ["Ca", 0.2482, 0.2299, 0.9474], ["O", 0.8169, 0.9997, 0.8501], ["O", 0.1203, 0.1147, 0.4305], ["O", 0.9575, 0.082, 0.7421], ["Ca", 0.1603, 0.0043, 0.7332], ["Ca", 0.5518, 0.5965, 0.9113], ["Al", 0.8035, 0.1583, 0.8594], ["Ca", 0.0878, 0.3115, 0.854], ["Ca", 0.1238, 0.9478, 0.5054], ["O", 0.4385, 0.8911, 0.6082], ["Ca", 0.1568, 0.7677, 0.5849], ["O", 0.5792, 0.759, 0.8307], ["O", 0.693, 0.9208, 0.6163], ["O", 0.1498, 0.4988, 0.8764], ["O", 0.0397, 0.1979, 0.966], ["O", 0.5596, 0.7661, 0.9543], ["O", 0.8178, 0.4847, 0.7744], ["O", 0.9951, 0.3518, 0.6979], ["O", 0.7481, 0.1014, 0.6674], ["Ca", 0.0834, 0.3148, 0.4922], ["O", 0.3802, 0.8585, 0.9904], ["O", 0.1897, 0.8, 0.7341], ["Ca", 0.753, 0.0361, 0.7346], ["O", 0.4274, 0.6061, 0.4727], ["Ca", 0.8595, 0.0382, 0.5948], ["O", 0.7865, 0.2539, 0.4582], ["O", 0.0447, 0.1304, 0.5202], ["O", 0.3043, 0.2537, 0.6018], ["O", 0.4795, 0.3464, 0.6687], ["Ca", 0.4412, 0.2353, 0.869], ["Al", 0.1309, 0.9699, 0.6348], ["O", 0.7034, 0.5135, 0.9575], ["O", 0.1921, 0.4605, 0.5286], ["Ca", 0.7237, 0.5987, 0.8257], ["Ca", 0.8318, 0.8348, 0.6636], ["Ca", 0.5081, 0.1757, 0.7559], ["O", 0.5789, 0.7503, 0.5593], ["O", 0.2609, 0.5553, 0.7172], ["O", 0.9742, 0.9571, 0.6402], ["O", 0.8475, 0.0046, 0.9555], ["O", 0.9804, 0.4652, 0.4561], ["Ca", 0.4565, 0.8057, 0.4964], ["O", 0.1444, 0.3272, 0.7871], ["Ca", 0.6599, 0.5649, 0.5704], ["Ca", 0.6124, 0.9717, 0.8404], ["O", 0.3275, 0.7359, 0.5495], ["Ca", 0.7923, 0.4474, 0.4825], ["O", 0.9193, 0.364, 0.5355], ["O", 0.9725, 0.7481, 0.95], ["O", 0.6813, 0.4972, 0.7035], ["Ca", 0.9259, 0.8638, 0.8899], ["O", 0.4206, 0.4432, 0.879], ["Ca", 0.3938, 0.468, 0.8097], ["Al", 0.9461, 0.1129, 0.9308], ["Al", 0.6037, 0.1393, 0.5546], ["O", 0.6492, 0.5942, 0.4372], ["O", 0.56, 0.9941, 0.5395], ["Al", 0.6818, 0.4282, 0.7523], ["O", 0.2687, 0.4436, 0.952], ["O", 0.1339, 0.6258, 0.43], ["O", 0.1626, 0.8193, 0.8685], ["Ca", 0.4841, 0.1917, 0.4678], ["Ca", 0.3911, 0.4104, 0.5109], ["O", 0.4736, 0.9698, 0.4536], ["Ca", 0.4776, 0.974, 0.9365], ["Ca", 0.6797, 0.3118, 0.6729], ["O", 0.2638, 0.0145, 0.9515], ["O", 0.3909, 0.2552, 0.8055], ["O", 0.6241, 0.1135, 0.4217], ["O", 0.0599, 0.7482, 0.5257], ["Ca", 0.687, 0.3299, 0.9139], ["O", 0.4982, 0.2326, 0.5321], ["O", 0.9419, 0.2317, 0.6097], ["Ca", 0.1028, 0.656, 0.8355], ["Ca", 0.126, 0.6798, 0.6798], ["Al", 0.8403, 0.3032, 0.5761], ["O", 0.2596, 0.8169, 0.4619], ["O", 0.6465, 0.1859, 0.8653], ["Ca", 0.9408, 0.4712, 0.6463], ["Al", 0.6154, 0.0381, 0.6448], ["Ca", 0.8203, 0.6298, 0.7263], ["O", 0.0976, 0.5713, 0.6099], ["O", 0.6961, 0.2705, 0.7418], ["Ca", 0.2043, 0.7797, 0.9302], ["O", 0.8818, 0.3712, 0.9848], ["O", 0.2933, 0.6517, 0.7995], ["Al", 0.2515, 0.2068, 0.7861], ["Al", 0.6539, 0.8891, 0.5652], ["O", 0.4988, 0.0313, 0.6804], ["O", 0.564, 0.1383, 0.6064], ["O", 0.9098, 0.221, 0.8256], ["Ca", 0.4926, 0.3287, 0.6012], ["O", 0.4355, 0.7277, 0.7259], ["Ca", 0.3758, 0.0514, 0.5794], ["O", 0.2427, 0.221, 0.8847], ["O", 0.5649, 0.4901, 0.7795], ["Ca", 0.8779, 0.5682, 0.9104], ["O", 0.1698, 0.992, 0.5825], ["O", 0.4746, 0.4882, 0.5638], ["O", 0.1413, 0.6368, 0.9849], ["O", 0.2846, 0.2682, 0.4623], ["O", 0.1982, 0.834, 0.6468], ["O", 0.1681, 0.088, 0.6667], ["Ca", 0.9654, 0.1559, 0.6756], ["Ca", 0.2196, 0.022, 0.8703], ["O", 0.4692, 0.2396, 0.9516], ["Ca", 0.1204, 0.1994, 0.5799], ["O", 0.4277, 0.9714, 0.8753], ["Ca", 0.3786, 0.7752, 0.8484], ["Ca", 0.9804, 0.041, 0.8084], ["O", 0.2918, 0.1877, 0.7345], ["Ca", 0.8716, 0.7742, 0.5025], ["Ca", 0.9205, 0.3043, 0.7636], ["Ca", 0.0001, 0.546, 0.5486], ["Ca", 0.3909, 0.8447, 0.6709], ["Ca", 0.4729, 0.5453, 0.691], ["Al", 0.2903, 0.5068, 0.9013], ["O", 0.8082, 0.5988, 0.5266], ["O", 0.7531, 0.8242, 0.7251], ["O", 0.625, 0.101, 0.9827], ["O", 0.7961, 0.9185, 0.5414], ["O", 0.9642, 0.9543, 0.4574], ["O", 0.4136, 0.6493, 0.6298], ["Ca", 0.2848, 0.5021, 0.594], ["O", 0.5255, 0.3985, 0.4568], ["Ca", 0.182, 0.3723, 0.7221]]}, "structure_after_r2scan": {"lattice_angstrom": [[11.106, 0.0, 0.0], [0.0, 11.106, 0.0], [0.0, 0.0, 33.452]], "sites_fractional": [["Si", 0.0153, 0.0131, 0.4181], ["Ge", 0.2293, 0.2274, 0.4167], ["Si", 0.0318, 0.5247, 0.4148], ["Ge", 0.2392, 0.7509, 0.4122], ["Si", 0.5284, 0.0082, 0.4151], ["Ge", 0.7327, 0.2342, 0.4116], ["Si", 0.5103, 0.539, 0.4369], ["Ge", 0.7373, 0.7305, 0.4237], ["Si", 0.1233, 0.3734, 0.3747], ["Ge", 0.3818, 0.1186, 0.3756], ["Si", 0.1149, 0.8797, 0.3719], ["Ge", 0.3928, 0.6177, 0.3773], ["Si", 0.626, 0.3721, 0.3701], ["Ge", 0.8798, 0.1191, 0.3726], ["Si", 0.6265, 0.8606, 0.3757], ["Ge", 0.8807, 0.6302, 0.3763], ["Si", 0.0021, 0.2506, 0.3325], ["Ge", 0.2478, 0.0016, 0.3323], ["Si", 0.9995, 0.7492, 0.3317], ["Ge", 0.2522, 0.5001, 0.334], ["Si", 0.4974, 0.2485, 0.3323], ["Ge", 0.7444, 0.9937, 0.3329], ["Si", 0.5018, 0.7486, 0.3326], ["Ge", 0.7515, 0.5056, 0.3333], ["Si", 0.1223, 0.125, 0.2905], ["Ge", 0.3778, 0.375, 0.2905], ["Si", 0.1223, 0.625, 0.2905], ["Ge", 0.3778, 0.875, 0.2905], ["Si", 0.6223, 0.125, 0.2905], ["Ge", 0.8778, 0.375, 0.2905], ["Si", 0.6223, 0.625, 0.2905], ["Ge", 0.8778, 0.875, 0.2905], ["Si", 0.0027, 0.0, 0.249], ["Ge", 0.2472, 0.25, 0.249], ["Si", 0.0027, 0.5, 0.249], ["Ge", 0.2472, 0.75, 0.249], ["Si", 0.5027, 0.0, 0.249], ["Ge", 0.7472, 0.25, 0.249], ["Si", 0.5027, 0.5, 0.249], ["Ge", 0.7472, 0.75, 0.249], ["Si", 0.1223, 0.375, 0.2075], ["Ge", 0.3778, 0.125, 0.2075], ["Si", 0.1223, 0.875, 0.2075], ["Ge", 0.3778, 0.625, 0.2075], ["Si", 0.6223, 0.375, 0.2075], ["Ge", 0.8778, 0.125, 0.2075], ["Si", 0.6223, 0.875, 0.2075], ["Ge", 0.8778, 0.625, 0.2075], ["Si", 0.0027, 0.25, 0.166], ["Ge", 0.2472, 0.0, 0.166], ["Si", 0.0027, 0.75, 0.166], ["Ge", 0.2472, 0.5, 0.166], ["Si", 0.5027, 0.25, 0.166], ["Ge", 0.7472, 0.0, 0.166], ["Si", 0.5027, 0.75, 0.166], ["Ge", 0.7472, 0.5, 0.166], ["Si", 0.1223, 0.125, 0.1245], ["Ge", 0.3778, 0.375, 0.1245], ["Si", 0.1223, 0.625, 0.1245], ["Ge", 0.3778, 0.875, 0.1245], ["Si", 0.6223, 0.125, 0.1245], ["Ge", 0.8778, 0.375, 0.1245], ["Si", 0.6223, 0.625, 0.1245], ["Ge", 0.8778, 0.875, 0.1245], ["Si", 0.0008, 0.0023, 0.0828], ["Ge", 0.2463, 0.2522, 0.0825], ["Si", 0.9999, 0.504, 0.0836], ["Ge", 0.2485, 0.7488, 0.0809], ["Si", 0.5064, 0.0008, 0.0832], ["Ge", 0.7426, 0.2506, 0.0847], ["Si", 0.5009, 0.4988, 0.0812], ["Ge", 0.7474, 0.7516, 0.0824], ["Si", 0.1211, 0.3827, 0.042], ["Ge", 0.3818, 0.128, 0.0422], ["Si", 0.1102, 0.8712, 0.0401], ["Ge", 0.3902, 0.6303, 0.0369], ["Si", 0.6133, 0.3619, 0.0408], ["Ge", 0.88, 0.1374, 0.0443], ["Si", 0.6318, 0.8826, 0.04], ["Ge", 0.8758, 0.626, 0.0408], ["Si", 0.9735, 0.2846, 0.0034], ["Ge", 0.2601, 0.985, 0.0046], ["Si", 0.0112, 0.7285, 0.9966], ["Ge", 0.2321, 0.5228, 0.0], ["Si", 0.5198, 0.2182, 0.9953], ["Ge", 0.753, 0.0264, 0.9987], ["Si", 0.493, 0.7866, 0.9977], ["Ge", 0.7533, 0.4804, 0.0049], ["Ca", 0.5365, 0.855, 0.7592], ["O", 0.5528, 0.0532, 0.7738], ["O", 0.3304, 0.675, 0.908], ["O", 0.7448, 0.2057, 0.5532], ["Ca", 0.8367, 0.1122, 0.4981], ["Ca", 0.1864, 0.6531, 0.4967], ["O", 0.889, 0.6899, 0.675], ["O", 0.1552, 0.0926, 0.8039], ["Al", 0.4328, 0.7014, 0.5822], ["O", 0.0056, 0.0743, 0.8915], ["Al", 0.2569, 0.7104, 0.7505], ["O", 0.8254, 0.2448, 0.9088], ["Ca", 0.3282, 0.2038, 0.6716], ["O", 0.8917, 0.7138, 0.8621], ["O", 0.7513, 0.4302, 0.6075], ["O", 0.6895, 0.5451, 0.8822], ["Ca", 0.2333, 0.2445, 0.9509], ["O", 0.7877, 0.0243, 0.851], ["O", 0.118, 0.1114, 0.4311], ["O", 0.9333, 0.1045, 0.7443], ["Ca", 0.1319, 0.0222, 0.7352], ["Ca", 0.5308, 0.6131, 0.9157], ["Al", 0.7767, 0.1822, 0.8612], ["Ca", 0.0655, 0.3297, 0.8576], ["Ca", 0.1116, 0.9725, 0.5109], ["O", 0.3905, 0.8559, 0.5965], ["Ca", 0.186, 0.7925, 0.5865], ["O", 0.556, 0.7975, 0.8257], ["O", 0.6739, 0.9548, 0.614], ["O", 0.1415, 0.517, 0.8757], ["O", 0.0246, 0.2131, 0.9645], ["O", 0.5519, 0.7827, 0.954], ["O", 0.7606, 0.5308, 0.7786], ["O", 0.9529, 0.3755, 0.7014], ["O", 0.7174, 0.1232, 0.6741], ["Ca", 0.0737, 0.3276, 0.498], ["O", 0.3711, 0.8691, 0.9897], ["O", 0.1423, 0.8172, 0.7408], ["Ca", 0.7258, 0.072, 0.7397], ["O", 0.44, 0.6147, 0.4707], ["Ca", 0.8592, 0.055, 0.5881], ["O", 0.7896, 0.2719, 0.4582], ["O", 0.0177, 0.1411, 0.5266], ["O", 0.2828, 0.3024, 0.6091], ["O", 0.4674, 0.3517, 0.6762], ["Ca", 0.4159, 0.2515, 0.8713], ["Al", 0.1083, 0.9889, 0.6371], ["O", 0.6929, 0.5224, 0.959], ["O", 0.1781, 0.4733, 0.532], ["Ca", 0.716, 0.6596, 0.8303], ["Ca", 0.8018, 0.8725, 0.6653], ["Ca", 0.4798, 0.2421, 0.7589], ["O", 0.5739, 0.768, 0.5576], ["O", 0.2193, 0.577, 0.7215], ["O", 0.9514, 0.9794, 0.6401], ["O", 0.8358, 0.0202, 0.9533], ["O", 0.9846, 0.4738, 0.457], ["Ca", 0.4404, 0.8055, 0.4973], ["O", 0.1159, 0.351, 0.7906], ["Ca", 0.6758, 0.5931, 0.5712], ["Ca", 0.5835, 0.0068, 0.8379], ["O", 0.3179, 0.6998, 0.5435], ["Ca", 0.7979, 0.4638, 0.4836], ["O", 0.9104, 0.3889, 0.5379], ["O", 0.9621, 0.7648, 0.953], ["O", 0.6504, 0.527, 0.7042], ["Ca", 0.914, 0.8934, 0.8931], ["O", 0.4099, 0.4591, 0.8816], ["Ca", 0.3489, 0.4836, 0.8115], ["Al", 0.9241, 0.1399, 0.9295], ["Al", 0.5897, 0.1791, 0.5573], ["O", 0.6515, 0.5818, 0.4311], ["O", 0.5384, 0.0319, 0.5452], ["Al", 0.6427, 0.4575, 0.7525], ["O", 0.2585, 0.4577, 0.9528], ["O", 0.1362, 0.6248, 0.4265], ["O", 0.1434, 0.8446, 0.8739], ["Ca", 0.4658, 0.2047, 0.4729], ["Ca", 0.392, 0.4562, 0.5153], ["O", 0.4692, 0.9752, 0.4571], ["Ca", 0.463, 0.9977, 0.9373], ["Ca", 0.668, 0.3355, 0.6758], ["O", 0.2468, 0.0273, 0.9537], ["O", 0.354, 0.2755, 0.8103], ["O", 0.6217, 0.1212, 0.4275], ["O", 0.0548, 0.7756, 0.5296], ["Ca", 0.658, 0.3633, 0.9095], ["O", 0.4955, 0.2815, 0.5333], ["O", 0.925, 0.2444, 0.611], ["Ca", 0.0872, 0.6834, 0.8394], ["Ca", 0.0902, 0.7068, 0.6825], ["Al", 0.8308, 0.323, 0.5775], ["O", 0.2574, 0.8126, 0.4601], ["O", 0.6203, 0.2127, 0.8647], ["Ca", 0.9099, 0.5022, 0.6505], ["Al", 0.6002, 0.071, 0.6436], ["Ca", 0.7769, 0.6675, 0.7272], ["O", 0.0696, 0.5873, 0.6158], ["O", 0.6839, 0.3029, 0.7445], ["Ca", 0.1959, 0.799, 0.9339], ["O", 0.8769, 0.3835, 0.9876], ["O", 0.2696, 0.6774, 0.8026], ["Al", 0.2204, 0.2284, 0.7877], ["Al", 0.6347, 0.9146, 0.5634], ["O", 0.4544, 0.0347, 0.6607], ["O", 0.5596, 0.1862, 0.6089], ["O", 0.8802, 0.2502, 0.828], ["Ca", 0.4748, 0.3702, 0.6081], ["O", 0.3955, 0.7505, 0.7265], ["Ca", 0.3776, 0.045, 0.5927], ["O", 0.2208, 0.2411, 0.8888], ["O", 0.491, 0.4625, 0.766], ["Ca", 0.8541, 0.6002, 0.9145], ["O", 0.163, 0.0108, 0.5859], ["O", 0.4829, 0.5382, 0.5687], ["O", 0.1312, 0.6457, 0.9855], ["O", 0.2681, 0.2703, 0.4658], ["O", 0.179, 0.8571, 0.6514], ["O", 0.1392, 0.1158, 0.666], ["Ca", 0.9379, 0.1768, 0.6775], ["Ca", 0.1981, 0.0445, 0.871], ["O", 0.4559, 0.2465, 0.9531], ["Ca", 0.1123, 0.2151, 0.5874], ["O", 0.407, 0.9952, 0.8768], ["Ca", 0.3625, 0.7981, 0.8497], ["Ca", 0.9549, 0.0702, 0.811], ["O", 0.2608, 0.2164, 0.7362], ["Ca", 0.8666, 0.7976, 0.5026], ["Ca", 0.8803, 0.3384, 0.7673], ["Ca", 0.9895, 0.5707, 0.5537], ["Ca", 0.3789, 0.8344, 0.6632], ["Ca", 0.436, 0.5483, 0.6997], ["Al", 0.2776, 0.5231, 0.9027], ["O", 0.8101, 0.6216, 0.5247], ["O", 0.7118, 0.8603, 0.7256], ["O", 0.6173, 0.1113, 0.9831], ["O", 0.7738, 0.9403, 0.5375], ["O", 0.956, 0.9619, 0.4588], ["O", 0.3802, 0.6409, 0.6313], ["Ca", 0.2437, 0.5062, 0.5991], ["O", 0.5055, 0.3984, 0.4482], ["Ca", 0.1411, 0.3947, 0.7252]]}, "definitions": "The barrier for holes is the channel's valence edge less the insulator's, and that for electrons is the insulator's conduction edge less the channel's. By our own rule, the glass's valence edge passes over one filled level for every 20 anions, which in oxides usually puts it 0.2 to 0.7 eV under the highest, and with nitrogen can put it further. Its conduction edge passes over up to as many empty levels that are spread over fewer than ten atoms.", "run_times": ["r²SCAN and HSE06 on the channel's crystal in our DFT code (8 atoms): 40 s on 16 vCPUs (AMD EPYC).", "melt, quench and vibrations of the glass with PET-MAD, 6 runs (105 atoms): 868 to 1,106 s each on 4 vCPUs (Intel Xeon).", "r²SCAN relaxation of the glass in our DFT code, 6 runs (105 atoms): 165 to 1,285 s each on 16 vCPUs (AMD EPYC, Intel Xeon).", "levels of the glass in our DFT code, once with HSE06 and twice with dielectric-dependent PBE0, 6 runs (105 atoms): 222 to 807 s each on 16 vCPUs (AMD EPYC, Intel Xeon).", "melt and quench of the insulator on the channel with PET-MAD, 10 runs (230 atoms): 510 to 1,354 s each on 16 vCPUs (AMD EPYC, Intel Xeon).", "r²SCAN relaxation of the stack in our DFT code, 10 runs (230 atoms): 364 to 640 s each on 16 vCPUs (Intel Xeon)."]}